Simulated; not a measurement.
{"formula": "TlIn3F10", "space_group": "Pmma", "property": "Seebeck coefficient against doping and temperature", "of": {"carriers": "electrons"}, "method": {"name": "Boltzmann equation at a constant relaxation time, on r²SCAN's bands with spin–orbit coupling", "program": "The DFT code and BoltzTraP2 26.3.1", "known_error": "In our only tests with gaps over 1 eV in r²SCAN, on three oxides and TiCoSb, whose gaps reach 2.2 eV, it fell short of all 14 measured coefficients, typically by a third."}, "notes": ["BoltzTraP2 interpolated the bands from 161 k-points that symmetry leaves distinct, and misses further points near the edges by about 1 meV.", "Each mass is that of one parabolic band with as many electrons and the same conductivity or Seebeck coefficient.", "The values without an axis are for grains of all orientations side by side.", "While one sign of carrier conducts, the coefficient depends on how the relaxation time changes with energy, and not on its length. The second set of values has scattering in proportion to the density of states, which in doped crystals missed measurements by more, nearly always falling short, and sometimes had the wrong sign.", "The highest power factor is sought among the dopings of 10¹⁷ to 10²¹ per cm³ that give the coefficient the carriers' own sign, and leave the Fermi level within 0.5 eV of the gap.", "Doping only moves the Fermi level in the static crystal's bands, which is crude at 10²¹ per cm³. Phonon drag and polarons are left out, and whether the crystal can be so doped or so heated isn't calculated.", "The remaining notes are on the crystal's structure and ground state.", "Without spin–orbit coupling, the gap in r²SCAN of a halide of Tl or Pb is typically about 10% too narrow."], "values": {"net_doping_per_cm3": [1e+18, 1e+19, 1e+20, 1e+21], "seebeck_coefficient_microvolt_per_K": {"300 K": [-537, -340, -159, -35], "600 K": [-625, -427, -233, -66], "900 K": [-669, -471, -274, -90]}, "seebeck_coefficient_with_scattering_by_density_of_states_microvolt_per_K": {"300 K": [-485, -290, -119, -28], "600 K": [-583, -386, -200, -60], "900 K": [-639, -441, -249, -85]}, "seebeck_coefficient_by_axis_microvolt_per_K": {"a": {"300 K": [-537, -341, -159, -36], "600 K": [-626, -428, -235, -69], "900 K": [-671, -473, -277, -94]}, "b": {"300 K": [-521, -324, -139, -43], "600 K": [-605, -407, -215, -76], "900 K": [-658, -460, -266, -100]}, "c": {"300 K": [-546, -350, -168, -29], "600 K": [-632, -434, -239, -55], "900 K": [-669, -470, -272, -77]}}, "conductivity_over_relaxation_time_1e18_per_ohm_m_s": {"300 K": [0.024, 0.24, 2.4, 23], "600 K": [0.024, 0.24, 2.4, 23], "900 K": [0.023, 0.23, 2.3, 22]}, "conductivity_over_relaxation_time_by_axis_1e18_per_ohm_m_s": {"a": {"300 K": [0.041, 0.41, 4.1, 40], "600 K": [0.041, 0.41, 4.1, 40], "900 K": [0.041, 0.41, 4.0, 40]}, "b": {"300 K": [0.012, 0.12, 1.1, 7.7], "600 K": [0.0098, 0.098, 0.94, 8.0], "900 K": [0.009, 0.09, 0.88, 8.2]}, "c": {"300 K": [0.019, 0.19, 2.0, 21], "600 K": [0.021, 0.21, 2.1, 20], "900 K": [0.021, 0.21, 2.1, 19]}}, "fermi_level_above_the_conduction_band_bottom_eV": {"300 K": [-0.1, -0.03, 0.04, 0.26], "600 K": [-0.25, -0.12, 0.01, 0.26], "900 K": [-0.42, -0.24, -0.04, 0.25]}, "conductivity_mass_in_electron_masses": {"300 K": [1.2, 1.2, 1.2, 1.2], "600 K": [1.2, 1.2, 1.2, 1.2], "900 K": [1.2, 1.2, 1.2, 1.3]}, "seebeck_mass_in_electron_masses": {"300 K": [1.4, 1.4, 1.4, 1.2], "600 K": [1.4, 1.4, 1.4, 1.1], "900 K": [1.3, 1.3, 1.3, 1.1]}, "highest_power_factor_over_relaxation_time_1e10_W_per_m_K2_s": {"300 K": 6.2, "600 K": 15, "900 K": 24}, "doping_at_that_power_factor_per_cm3": {"300 K": 2e+20, "600 K": 3e+20, "900 K": 4e+20}, "seebeck_coefficient_at_that_power_factor_microvolt_per_K": {"300 K": -124, "600 K": -152, "900 K": -163}, "gap_of_these_bands_eV": 4.27}, "structure": {"cell": {"a": 7.984, "b": 7.806, "c": 6.648}, "sites": [["Tl", "2e", 0.25, 0, 0.0098], ["In", "2b", 0, 0.5, 0], ["In", "4h", 0, 0.2302, 0.5], ["F", "2d", 0, 0.5, 0.5], ["F", "2f", 0.25, 0.5, 0.9034], ["F", "4i", 0.0425, 0, 0.3242], ["F", "4k", 0.25, 0.2181, 0.5869], ["F", "8l", 0.0608, 0.3017, 0.1948]], "relaxed_in": "r²SCAN", "starting_structure": "a calculated one from the Materials Cloud three-dimensional crystals database, as copied in the data set Massive Atomic Diversity"}, "ground_state": {"method": "r²SCAN", "program": "dft", "energy_above_hull_meV_per_atom": 0, "magnetic_order": "none"}, "notes_on_the_results": {"notes": ["The bands have a gap of 4.27 eV, against a gap of 4.28 eV without spin–orbit coupling.", "Within 0.3 eV of their bottom, the conduction bands have minima at Γ (one valley)."]}, "run_times": {"this_property": ["r²SCAN+SOC single point with band energies, 3 runs (28 atoms, 24 k-points): from 20 s (bands at 26 k-points) to 67 s (bands at 136 k-points) on 16 vCPUs, summing to 2.1 min.", "BoltzTraP2, band interpolation and Boltzmann transport (28 atoms, 8 bands, 161 irreducible k-points): 4 s on 4 vCPUs (Intel Xeon).", "BoltzTraP2, band interpolation and search for valleys (28 atoms, 8 bands, 161 irreducible k-points): 2 s on 4 vCPUs (Intel Xeon).", "Together these used 33 vCPU-minutes."]}}